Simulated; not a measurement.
{"material": "amorphous SiO₂/largely crystalline HfO₂ with an oxide layer of 75% Zr and 25% Ca", "family": "dipole layers between amorphous silica and largely crystalline hafnia", "design": {"dopant": "Zr", "codopant": "Ca", "share": 25}, "added_cations_1e14_per_cm2": {"Ca": 1.81, "Zr": 5.44}, "method": "Learned potentials made this structure. NEP89 quenched the two films, and PET-MAD relaxed them, and then, with every mass set to 25 u, melted the middle of the stack at 5000 K, held it at 3200 K for 4.5 ps, cooled it to 1400 K in 9 ps and then to 100 K, and relaxed it. r²SCAN at 500 eV (PAW, Γ point, dipole correction) then relaxed it for up to 12 steps, towards 0.12 eV/Å. Atoms tagged 0 stayed where the potentials put them, and those tagged 2 moved as one body. The undoped stacks' and crystalline oxides' values were calculated beforehand in the DFT code, with the same PAW files. A threshold shift is the vacuum step of a blank, which is the same stack with a layer of HfO₂, less this stack's.", "check_against_measurements": "This method missed its check: for six elements, differences between mean shifts were 0.32 V off, where 0.25 was allowed and predicting no change gives 0.44. That supports a large change's direction, and not its size. The other quantities are unchecked. No measured shift was compared for Ca. No measured shift was compared for Zr.", "limits": "There is no silicon channel, gate metal or fixed charge, and the layer was put at the interface by hand. The potentials have no explicit long-range electrostatics. PET-MAD's energies favour large dipoles more than r²SCAN's do, so it probably exaggerates differences between layers. The slab's free faces can set its gap. The melt's height is fixed by an assumed volume for each oxide, which the added thickness mostly repeats.", "note": "This is one small glass. Its step scatters from glass to glass by 0.6 to 1.2 V, depending on the layer, so only the mean of many is a prediction. A state's shares are as the DFT code divides it among the atoms, and another division would give other shares.", "zero_of_the_shifts": "The blank only adds HfO₂ to HfO₂, which should shift nothing, yet its vacuum step lies 0.26 ± 0.05 V from that of the stack with no layer, for an unknown cause. So the zero of these shifts is unsure by about that much, and those from the blank were mostly more negative than the measured ones.", "threshold_shift_of_all_cells_V": {"mean": -0.308, "standard_error": 0.065, "cells": 126, "mean_from_the_stack_with_no_layer": -0.053}, "r2SCAN": {"vacuum_step_hafnia_less_silica_eV": -1.175, "slab_gap_eV": 4.287, "highest_filled_state_shares": {"O": 0.95, "Si": 0.0, "Hf": 0.05, "Zr": 0.0, "Ca": 0.0}, "lowest_empty_state_shares": {"O": 0.35, "Si": 0.0, "Hf": 0.14, "Zr": 0.51, "Ca": 0.0}, "threshold_shift_V": 0.209, "largest_force_left_eV_per_angstrom": 0.116, "dopants": {"Ca": {"effective_coordination_number": 4.82, "oxygen_bond_angstrom": 2.345, "share_of_its_oxygens_on_Si": 0.4, "share_of_its_oxygens_on_Hf": 0.6}, "Zr": {"effective_coordination_number": 4.9, "oxygen_bond_angstrom": 2.062, "share_of_its_oxygens_on_Si": 0.4, "share_of_its_oxygens_on_Hf": 0.56}}, "Si_O_Si_bridges": 41, "oxygens_on_one_Si": 14, "O_O_bonds": 0}, "HSE06_on_that_structure": {"vacuum_step_hafnia_less_silica_eV": -1.264, "slab_gap_eV": 5.409}, "structure_from_the_learned_potentials": {"cell_angstrom": [10.5, 10.5, 29.0], "elements": "O Si Si Si O O O Si O O O O O O O Si O O Si Si O O Si O O Si O O Si O Si O Si O Si O O O Si O O O O O Si Si O O O Si O O O O Si O O Si O O O O O Si O Si O Si Si Si O O O O Hf O O O Hf Hf O Hf O Hf Hf O O Hf O O O O Hf O O O O Hf Hf O O O Hf O O Hf O O O O Hf O Hf Hf O O Hf Hf Hf O O O O O O O O O Hf O O Hf Hf Hf Hf O O O O Hf O O O O O Zr O Zr O Ca O O O O O Ca O O Zr O Zr O Zr O Zr O", "tags": "0001010110010101001110110111000101111000000100001001010101111010110001011212121111122222121211121222222211212221121212112122121111212212112221111111111111111111111111", "positions_angstrom": [[7.743, 0.365, 5.478], [9.655, 6.299, 8.097], [7.18, 1.645, 6.353], [8.098, 7.426, 10.766], [1.966, 5.513, 5.68], [2.735, 3.889, 9.578], [10.245, 7.582, 7.312], [2.42, 8.841, 10.14], [1.79, 10.207, 10.847], [6.762, 8.245, 5.283], [7.498, 1.3, 7.931], [9.864, 0.573, 10.363], [8.402, 5.485, 7.446], [2.124, 2.244, 14.325], [0.429, 5.288, 8.018], [5.624, 9.053, 14.505], [3.124, 0.401, 6.704], [3.268, 7.054, 7.442], [1.376, 6.328, 11.546], [2.523, 3.448, 11.097], [6.534, 7.759, 10.445], [9.973, 4.476, 5.726], [5.016, 7.309, 10.839], [4.864, 6.295, 12.111], [5.882, 6.712, 7.271], [9.164, 5.32, 12.468], [8.775, 8.834, 11.35], [7.241, 10.363, 10.043], [1.796, 0.036, 7.574], [5.55, 1.588, 6.153], [4.544, 6.226, 8.029], [1.64, 7.41, 10.332], [3.195, 3.532, 8.121], [8.966, 6.895, 9.476], [8.012, 2.545, 12.76], [5.592, 9.174, 12.927], [3.281, 4.881, 14.158], [1.057, 1.199, 8.469], [6.973, 10.341, 8.48], [4.412, 6.795, 5.144], [4.245, 4.676, 7.646], [9.366, 8.758, 5.292], [4.045, 2.17, 8.229], [2.104, 4.892, 11.688], [7.913, 9.271, 5.872], [8.308, 4.665, 6.049], [7.144, 5.593, 5.245], [2.264, 9.379, 8.62], [3.864, 3.004, 11.898], [2.872, 6.86, 5.864], [5.365, 10.351, 8.122], [4.596, 6.338, 9.607], [7.734, 9.245, 7.521], [3.944, 8.583, 10.708], [6.051, 6.814, 5.659], [8.054, 0.987, 12.149], [7.751, 3.126, 6.023], [8.548, 10.415, 11.017], [8.789, 9.594, 17.922], [7.055, 8.508, 15.254], [10.342, 5.882, 11.519], [1.903, 3.441, 7.109], [7.96, 6.299, 11.944], [0.908, 4.65, 6.586], [8.646, 2.358, 14.211], [3.043, 3.445, 14.956], [0.64, 10.018, 6.603], [0.274, 8.526, 6.112], [4.538, 0.976, 7.271], [0.927, 0.953, 10.142], [1.712, 7.989, 5.474], [0.274, 5.751, 18.019], [6.422, 2.9, 12.737], [2.137, 5.831, 22.035], [7.383, 0.49, 18.534], [10.11, 2.336, 21.828], [5.977, 7.515, 20.267], [2.138, 9.332, 22.038], [1.622, 4.054, 18.127], [9.988, 9.247, 19.68], [6.106, 0.646, 20.219], [4.681, 6.028, 19.551], [7.522, 0.716, 16.323], [3.604, 9.33, 23.435], [6.268, 0.588, 22.333], [7.383, 2.339, 22.036], [4.856, 5.837, 21.851], [6.268, 7.585, 22.334], [8.536, 4.398, 19.545], [4.899, 0.584, 23.808], [0.976, 9.49, 18.272], [7.714, 4.088, 23.852], [4.99, 9.215, 19.67], [5.706, 4.066, 19.896], [1.594, 6.527, 15.875], [7.381, 9.337, 22.038], [2.684, 3.744, 16.476], [3.604, 2.33, 23.435], [8.86, 2.336, 23.416], [10.153, 7.586, 23.783], [7.712, 0.588, 23.851], [10.109, 5.835, 21.828], [3.602, 5.831, 23.433], [4.855, 9.336, 21.852], [6.01, 9.62, 18.065], [9.819, 6.0, 19.784], [2.456, 7.58, 23.851], [8.403, 2.333, 18.204], [2.456, 4.081, 23.851], [4.899, 7.582, 23.808], [1.024, 0.581, 22.316], [8.793, 7.626, 19.652], [8.793, 9.491, 15.998], [1.024, 4.081, 22.313], [8.796, 0.511, 19.987], [2.455, 0.58, 23.856], [4.64, 2.162, 19.784], [8.86, 5.835, 23.416], [10.05, 5.89, 15.92], [2.924, 5.363, 18.929], [10.154, 4.082, 23.784], [5.672, 5.707, 17.73], [10.151, 0.585, 23.784], [4.899, 4.084, 23.809], [3.831, 7.81, 18.948], [4.856, 2.338, 21.852], [0.767, 0.714, 20.254], [5.732, 2.105, 18.047], [9.836, 2.338, 19.752], [0.791, 7.555, 20.202], [2.138, 2.329, 22.037], [6.428, 6.543, 15.992], [1.023, 7.582, 22.313], [8.859, 9.335, 23.416], [1.982, 0.711, 18.588], [7.382, 5.836, 22.036], [9.49, 5.485, 14.032], [0.625, 4.016, 20.112], [7.714, 7.585, 23.85], [6.268, 4.086, 22.334], [10.109, 9.335, 21.828], [5.257, 0.099, 14.957], [8.106, 5.756, 16.806], [6.125, 5.377, 14.531], [7.138, 3.288, 16.233], [1.715, 0.462, 15.19], [2.91, 2.655, 19.033], [2.743, 7.251, 14.512], [4.6, 2.867, 14.768], [1.87, 7.409, 18.102], [9.766, 7.873, 15.786], [3.635, 0.295, 19.653], [4.721, 7.792, 15.176], [10.336, 3.874, 16.277], [0.525, 2.161, 18.106], [5.129, 0.88, 12.513], [8.806, 3.77, 12.039], [1.38, 2.261, 11.002], [9.117, 2.361, 16.107], [2.813, 0.718, 16.734], [7.122, 4.134, 18.152], [10.192, 0.481, 15.616], [5.755, 1.766, 16.047], [2.306, 9.223, 14.58], [5.037, 4.518, 13.072], [1.774, 7.151, 12.856]]}, "structure_after_r2SCAN": {"cell_angstrom": [10.5, 10.5, 29.0], "elements": "O Si Si Si O O O Si O O O O O O O Si O O Si Si O O Si O O Si O O Si O Si O Si O Si O O O Si O O O O O Si Si O O O Si O O O O Si O O Si O O O O O Si O Si O Si Si Si O O O O Hf O O O Hf Hf O Hf O Hf Hf O O Hf O O O O Hf O O O O Hf Hf O O O Hf O O Hf O O O O Hf O Hf Hf O O Hf Hf Hf O O O O O O O O O Hf O O Hf Hf Hf Hf O O O O Hf O O O O O Zr O Zr O Ca O O O O O Ca O O Zr O Zr O Zr O Zr O", "tags": "0001010110010101001110110111000101111000000100001001010101111010110001011212121111122222121211121222222211212221121212112122121111212212112221111111111111111111111111", "positions_angstrom": [[7.743, 0.365, 5.478], [9.655, 6.299, 8.097], [7.18, 1.645, 6.353], [8.108, 7.509, 10.754], [1.966, 5.513, 5.68], [2.755, 3.906, 9.58], [10.245, 7.582, 7.312], [2.412, 8.854, 10.142], [1.763, 10.214, 10.835], [6.762, 8.245, 5.283], [7.498, 1.3, 7.931], [9.863, 0.687, 10.409], [8.402, 5.485, 7.446], [2.028, 2.555, 14.35], [0.429, 5.288, 8.018], [5.546, 9.303, 14.542], [3.124, 0.401, 6.704], [3.268, 7.054, 7.442], [1.384, 6.367, 11.56], [2.57, 3.502, 11.116], [6.543, 7.839, 10.422], [9.973, 4.476, 5.726], [5.03, 7.361, 10.813], [4.899, 6.392, 12.111], [5.882, 6.712, 7.271], [9.157, 5.405, 12.49], [8.781, 8.927, 11.336], [7.25, 10.443, 10.042], [1.796, 0.036, 7.574], [5.55, 1.588, 6.153], [4.544, 6.226, 8.029], [1.646, 7.418, 10.319], [3.195, 3.532, 8.121], [8.975, 6.931, 9.473], [8.024, 2.629, 12.891], [5.568, 9.382, 12.962], [3.229, 5.153, 14.193], [1.057, 1.199, 8.469], [6.973, 10.341, 8.48], [4.412, 6.795, 5.144], [4.245, 4.676, 7.646], [9.366, 8.758, 5.292], [4.045, 2.17, 8.229], [2.15, 4.951, 11.692], [7.913, 9.271, 5.872], [8.308, 4.665, 6.049], [7.144, 5.593, 5.245], [2.264, 9.379, 8.62], [3.913, 3.096, 11.933], [2.872, 6.86, 5.864], [5.365, 10.351, 8.122], [4.628, 6.359, 9.601], [7.734, 9.245, 7.521], [3.944, 8.614, 10.683], [6.051, 6.814, 5.659], [8.029, 1.099, 12.178], [7.751, 3.126, 6.023], [8.537, 10.521, 11.039], [8.661, 9.802, 17.932], [6.96, 8.771, 15.306], [10.362, 5.879, 11.53], [1.903, 3.441, 7.109], [7.983, 6.404, 11.944], [0.908, 4.65, 6.586], [8.746, 2.437, 14.297], [2.94, 3.738, 15.01], [0.64, 10.018, 6.603], [0.274, 8.526, 6.112], [4.538, 0.976, 7.271], [0.94, 0.992, 10.152], [1.712, 7.989, 5.474], [0.123, 5.966, 18.033], [6.431, 2.978, 13.012], [1.902, 6.012, 22.05], [7.206, 0.665, 18.538], [9.875, 2.516, 21.844], [5.775, 7.692, 20.297], [1.903, 9.512, 22.053], [1.44, 4.243, 18.15], [9.799, 9.428, 19.694], [5.908, 0.846, 20.215], [4.508, 6.204, 19.568], [7.455, 0.922, 16.351], [3.368, 9.511, 23.451], [6.033, 0.768, 22.349], [7.148, 2.519, 22.052], [4.62, 6.017, 21.867], [6.033, 7.766, 22.349], [8.318, 4.665, 19.556], [4.663, 0.765, 23.824], [0.807, 9.657, 18.315], [7.479, 4.268, 23.868], [4.809, 9.39, 19.674], [5.508, 4.239, 19.886], [1.473, 6.795, 15.876], [7.145, 9.518, 22.054], [2.572, 4.029, 16.526], [3.368, 2.51, 23.451], [8.625, 2.516, 23.432], [9.917, 7.766, 23.798], [7.477, 0.769, 23.866], [9.874, 6.015, 21.844], [3.367, 6.011, 23.449], [4.62, 9.516, 21.868], [5.899, 9.733, 18.102], [9.642, 6.208, 19.791], [2.22, 7.76, 23.867], [8.223, 2.541, 18.279], [2.22, 4.261, 23.867], [4.664, 7.762, 23.824], [0.788, 0.761, 22.332], [8.602, 7.821, 19.638], [8.73, 9.725, 16.014], [0.788, 4.261, 22.329], [8.586, 0.675, 20.02], [2.22, 0.761, 23.872], [4.464, 2.35, 19.753], [8.625, 6.015, 23.431], [9.943, 6.114, 15.934], [2.74, 5.55, 18.981], [9.919, 4.263, 23.8], [5.532, 5.929, 17.754], [9.916, 0.766, 23.799], [4.664, 4.265, 23.825], [3.688, 7.983, 18.912], [4.621, 2.518, 21.868], [0.572, 0.911, 20.254], [5.551, 2.274, 17.985], [9.665, 2.481, 19.78], [0.592, 7.74, 20.226], [1.903, 2.51, 22.053], [6.314, 6.831, 16.069], [0.788, 7.762, 22.329], [8.624, 9.516, 23.432], [1.797, 0.882, 18.569], [7.147, 6.016, 22.052], [9.462, 5.623, 14.048], [0.414, 4.183, 20.114], [7.478, 7.766, 23.866], [6.033, 4.267, 22.35], [9.873, 9.516, 21.844], [5.176, 0.361, 14.954], [7.982, 6.003, 16.824], [6.04, 5.636, 14.621], [7.155, 3.512, 16.236], [1.634, 0.705, 15.106], [2.704, 2.819, 19.041], [2.653, 7.494, 14.523], [4.494, 3.166, 14.847], [1.714, 7.603, 18.129], [9.636, 8.076, 15.765], [3.458, 0.468, 19.609], [4.622, 8.062, 15.207], [10.285, 4.104, 16.336], [0.3, 2.318, 18.073], [5.156, 1.048, 12.496], [8.753, 3.857, 12.108], [1.455, 2.279, 11.013], [9.13, 2.539, 16.245], [2.605, 0.887, 16.724], [6.985, 4.374, 18.142], [10.174, 0.663, 15.695], [5.757, 2.046, 15.985], [2.244, 9.469, 14.466], [5.021, 4.682, 13.19], [1.738, 7.245, 12.846]]}, "run_times": ["melt and quench of 2 cells with the learned potential PET-MAD, 64 runs (166 atoms): 1,982 to 6,646 s each on 4 vCPUs (AMD EPYC, Intel Xeon).", "r²SCAN relaxation, 126 runs (166 atoms): 110 to 870 s each on 16 vCPUs (AMD EPYC, Intel Xeon).", "HSE06 single point, 4 runs (166 atoms): 451 to 991 s each on 16 vCPUs (AMD EPYC, Intel Xeon)."]}